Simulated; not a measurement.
{"material": "amorphous SiO₂/largely crystalline HfO₂ with an oxide layer of 75% Sn and 25% Li", "family": "dipole layers between amorphous silica and largely crystalline hafnia", "design": {"dopant": "Sn", "codopant": "Li", "share": 25}, "added_cations_1e14_per_cm2": {"Li": 1.81, "Sn": 5.44}, "method": "Learned potentials made this structure. NEP89 quenched the two films, and PET-MAD relaxed them, and then, with every mass set to 25 u, melted the middle of the stack at 5000 K, held it at 3200 K for 4.5 ps, cooled it to 1400 K in 9 ps and then to 100 K, and relaxed it. r²SCAN at 500 eV (PAW, Γ point, dipole correction) then relaxed it for up to 12 steps, towards 0.12 eV/Å. Atoms tagged 0 stayed where the potentials put them, and those tagged 2 moved as one body. The undoped stacks' and crystalline oxides' values were calculated beforehand in the DFT code, with the same PAW files. A threshold shift is the vacuum step of a blank, which is the same stack with a layer of HfO₂, less this stack's.", "check_against_measurements": "This method missed its check: for six elements, differences between mean shifts were 0.32 V off, where 0.25 was allowed and predicting no change gives 0.44. That supports a large change's direction, and not its size. The other quantities are unchecked. No measured shift was compared for Li. No measured shift was compared for Sn.", "limits": "There is no silicon channel, gate metal or fixed charge, and the layer was put at the interface by hand. The potentials have no explicit long-range electrostatics. PET-MAD's energies favour large dipoles more than r²SCAN's do, so it probably exaggerates differences between layers. The slab's free faces can set its gap. The melt's height is fixed by an assumed volume for each oxide, which the added thickness mostly repeats.", "note": "This is one small glass. Its step scatters from glass to glass by 0.6 to 1.2 V, depending on the layer, so only the mean of many is a prediction. A state's shares are as the DFT code divides it among the atoms, and another division would give other shares.", "zero_of_the_shifts": "The blank only adds HfO₂ to HfO₂, which should shift nothing, yet its vacuum step lies 0.26 ± 0.05 V from that of the stack with no layer, for an unknown cause. So the zero of these shifts is unsure by about that much, and those from the blank were mostly more negative than the measured ones.", "threshold_shift_of_all_cells_V": {"mean": -0.307, "standard_error": 0.076, "cells": 122, "mean_from_the_stack_with_no_layer": -0.059}, "r2SCAN": {"vacuum_step_hafnia_less_silica_eV": -1.753, "slab_gap_eV": 3.13, "highest_filled_state_shares": {"Si": 0.0, "O": 0.95, "Hf": 0.05, "Sn": 0.0, "Li": 0.0}, "lowest_empty_state_shares": {"Si": 0.02, "O": 0.58, "Hf": 0.09, "Sn": 0.3, "Li": 0.01}, "threshold_shift_V": 0.901, "largest_force_left_eV_per_angstrom": 0.095, "dopants": {"Li": {"effective_coordination_number": 2.99, "oxygen_bond_angstrom": 1.925, "share_of_its_oxygens_on_Si": 0.14, "share_of_its_oxygens_on_Hf": 0.86}, "Sn": {"effective_coordination_number": 4.58, "oxygen_bond_angstrom": 2.003, "share_of_its_oxygens_on_Si": 0.28, "share_of_its_oxygens_on_Hf": 0.68}}, "Si_O_Si_bridges": 43, "oxygens_on_one_Si": 10, "O_O_bonds": 0}, "structure_from_the_learned_potentials": {"cell_angstrom": [10.5, 10.5, 29.0], "elements": "Si O Si O O O O O O Si O O O O Si Si O Si O Si O O O O Si O Si Si O O Si O O Si Si Si O O O Si O Si O O O Si Si Si Si O O O O O O O O O O O Si Si O O Si O O Si O O O O O O O Hf Hf O O Hf O O O Hf O O Hf O Hf O O Hf O Hf O O Hf Hf O O Hf O O Hf O O O O Hf Hf Hf O O O O O Hf O Hf O O O O O O O O Hf Hf O O O Hf Hf Hf O O O O O O Hf Hf O Sn Sn O Sn O Li Li O O Sn O O O O O O O O Sn Sn O", "tags": "000101000011010100011110011110011111011001010010000110010001110111100011112121111121212121212111112212112121222211122122222112111221221212221222111111111111111111111", "positions_angstrom": [[9.522, 5.212, 6.568], [1.116, 10.161, 7.779], [8.882, 2.516, 6.561], [1.853, 3.135, 18.462], [2.77, 6.05, 5.736], [8.24, 3.079, 12.61], [8.828, 3.955, 5.784], [6.67, 3.954, 9.134], [2.35, 8.626, 5.854], [1.227, 9.735, 6.189], [2.181, 9.202, 14.7], [9.6, 5.445, 12.75], [7.623, 1.512, 6.294], [4.099, 8.037, 10.323], [9.323, 7.994, 6.508], [3.506, 4.464, 9.248], [2.025, 3.406, 5.473], [4.542, 7.228, 9.019], [2.175, 1.933, 7.524], [3.255, 0.138, 11.097], [8.533, 1.242, 10.645], [0.792, 1.553, 9.972], [2.569, 1.396, 11.862], [5.944, 7.46, 8.2], [6.15, 8.318, 6.82], [2.525, 9.33, 11.746], [9.695, 7.089, 12.369], [10.365, 8.044, 9.581], [2.953, 0.29, 9.498], [8.635, 5.38, 7.936], [1.447, 2.0, 6.067], [7.146, 9.532, 10.615], [6.238, 2.379, 11.064], [6.182, 9.915, 11.891], [8.36, 4.61, 11.978], [1.004, 1.808, 11.642], [1.71, 0.561, 5.346], [4.238, 3.067, 9.587], [2.607, 6.603, 12.029], [3.375, 7.465, 6.304], [9.518, 6.581, 5.726], [7.556, 1.829, 11.811], [7.717, 8.217, 6.4], [4.542, 5.678, 9.494], [3.365, 7.484, 7.929], [2.111, 4.739, 6.449], [0.844, 8.331, 14.559], [8.258, 4.146, 8.911], [6.875, 0.624, 7.46], [3.033, 4.495, 7.745], [9.944, 7.774, 8.014], [7.051, 0.573, 12.72], [0.05, 0.933, 12.688], [5.924, 9.937, 6.912], [8.842, 2.826, 8.159], [9.794, 9.511, 9.992], [4.935, 7.755, 5.849], [0.576, 4.932, 6.948], [10.242, 9.147, 5.82], [1.45, 7.869, 9.87], [8.397, 10.301, 9.896], [5.786, 2.685, 9.552], [5.98, 1.523, 8.453], [9.714, 7.078, 10.741], [2.608, 7.88, 11.034], [8.789, 4.396, 10.426], [8.442, 7.806, 13.017], [1.67, 0.915, 8.676], [10.326, 1.927, 6.189], [8.086, 10.448, 8.306], [2.217, 4.542, 10.18], [0.485, 7.801, 13.058], [6.542, 6.446, 17.873], [1.415, 0.924, 19.999], [1.362, 4.643, 23.65], [5.258, 10.41, 18.152], [8.367, 6.088, 22.12], [3.957, 4.127, 13.143], [8.212, 1.287, 20.025], [9.903, 8.018, 19.523], [6.062, 3.097, 15.52], [4.453, 9.321, 16.51], [6.61, 2.252, 21.644], [10.029, 1.15, 19.233], [1.355, 2.2, 23.587], [3.476, 0.872, 17.748], [3.111, 3.496, 23.226], [1.407, 6.426, 20.012], [6.612, 3.502, 23.23], [2.567, 3.759, 15.77], [4.865, 9.894, 23.646], [3.152, 7.446, 19.555], [10.109, 7.495, 21.629], [5.576, 7.595, 16.456], [8.43, 0.66, 15.793], [6.831, 9.071, 17.759], [8.582, 9.249, 16.635], [0.915, 3.191, 16.731], [6.615, 10.222, 21.833], [8.368, 9.9, 23.644], [6.645, 7.714, 19.57], [3.115, 4.966, 21.834], [4.802, 8.773, 19.314], [3.149, 2.106, 19.437], [10.112, 10.222, 21.822], [6.574, 1.416, 17.756], [3.11, 2.245, 21.638], [9.743, 2.352, 17.76], [4.865, 0.837, 22.124], [10.115, 8.749, 23.212], [1.363, 0.834, 22.111], [10.104, 2.249, 21.632], [8.219, 4.698, 16.051], [7.271, 8.067, 15.445], [0.142, 5.069, 17.372], [8.363, 2.207, 23.596], [4.865, 6.085, 22.123], [5.266, 6.511, 14.915], [3.116, 8.748, 23.216], [6.625, 7.5, 21.638], [3.118, 7.494, 21.634], [3.117, 10.218, 21.826], [4.859, 4.646, 23.654], [7.574, 3.76, 18.387], [9.751, 9.926, 18.275], [1.364, 7.452, 23.582], [4.986, 0.92, 19.96], [8.47, 5.507, 17.806], [7.771, 2.7, 16.446], [8.375, 7.456, 23.594], [6.614, 4.973, 21.84], [5.791, 8.628, 12.757], [8.363, 0.841, 22.118], [1.364, 6.08, 22.116], [6.667, 7.093, 13.56], [4.858, 2.203, 23.6], [8.46, 6.312, 19.837], [4.87, 7.453, 23.592], [8.364, 4.651, 23.651], [10.114, 4.967, 21.83], [4.877, 6.356, 20.048], [6.62, 8.75, 23.222], [10.11, 3.496, 23.222], [1.366, 9.894, 23.637], [4.218, 3.157, 14.834], [2.96, 0.104, 15.858], [8.227, 8.841, 20.048], [6.536, 2.455, 19.55], [4.756, 3.39, 19.301], [9.433, 4.568, 14.571], [4.836, 5.122, 18.604], [0.922, 6.975, 15.442], [9.32, 7.453, 17.605], [10.136, 0.946, 14.65], [1.467, 8.287, 18.41], [9.802, 2.861, 15.22], [3.992, 1.224, 14.664], [0.902, 3.336, 12.237], [7.061, 5.478, 12.378], [4.836, 0.116, 11.349], [3.41, 6.476, 17.716], [1.213, 1.161, 15.944], [1.42, 6.602, 17.299], [2.399, 4.636, 12.111], [10.116, 9.332, 15.096]]}, "structure_after_r2SCAN": {"cell_angstrom": [10.5, 10.5, 29.0], "elements": "Si O Si O O O O O O Si O O O O Si Si O Si O Si O O O O Si O Si Si O O Si O O Si Si Si O O O Si O Si O O O Si Si Si Si O O O O O O O O O O O Si Si O O Si O O Si O O O O O O O Hf Hf O O Hf O O O Hf O O Hf O Hf O O Hf O Hf O O Hf Hf O O Hf O O Hf O O O O Hf Hf Hf O O O O O Hf O Hf O O O O O O O O Hf Hf O O O Hf Hf Hf O O O O O O Hf Hf O Sn Sn O Sn O Li Li O O Sn O O O O O O O O Sn Sn O", "tags": "000101000011010100011110011110011111011001010010000110010001110111100011112121111121212121212111112212112121222211122122222112111221221212221222111111111111111111111", "positions_angstrom": [[9.522, 5.212, 6.568], [1.116, 10.161, 7.779], [8.882, 2.516, 6.561], [1.791, 3.056, 18.171], [2.77, 6.05, 5.736], [8.213, 3.035, 12.584], [8.828, 3.955, 5.784], [6.67, 3.954, 9.134], [2.35, 8.626, 5.854], [1.227, 9.735, 6.189], [2.148, 9.042, 14.474], [9.538, 5.417, 12.671], [7.623, 1.512, 6.294], [4.082, 8.04, 10.314], [9.323, 7.994, 6.508], [3.496, 4.475, 9.244], [2.025, 3.406, 5.473], [4.542, 7.228, 9.019], [2.175, 1.933, 7.524], [3.242, 0.151, 11.074], [8.502, 1.221, 10.624], [0.766, 1.562, 9.919], [2.544, 1.418, 11.81], [5.944, 7.46, 8.2], [6.15, 8.318, 6.82], [2.516, 9.347, 11.724], [9.593, 7.036, 12.209], [10.348, 8.026, 9.564], [2.947, 0.287, 9.48], [8.635, 5.38, 7.936], [1.447, 2.0, 6.067], [7.114, 9.515, 10.576], [6.209, 2.372, 11.05], [6.144, 9.902, 11.838], [8.328, 4.54, 11.91], [0.981, 1.81, 11.566], [1.71, 0.561, 5.346], [4.22, 3.079, 9.581], [2.606, 6.614, 12.034], [3.375, 7.465, 6.304], [9.518, 6.581, 5.726], [7.518, 1.798, 11.778], [7.717, 8.217, 6.4], [4.538, 5.682, 9.503], [3.365, 7.484, 7.929], [2.111, 4.739, 6.449], [0.794, 8.217, 14.309], [8.258, 4.146, 8.911], [6.875, 0.624, 7.46], [3.033, 4.495, 7.745], [9.944, 7.774, 8.014], [7.023, 0.539, 12.688], [0.024, 0.865, 12.526], [5.924, 9.937, 6.912], [8.842, 2.826, 8.159], [9.777, 9.48, 10.02], [4.935, 7.755, 5.849], [0.576, 4.932, 6.948], [10.242, 9.147, 5.82], [1.424, 7.853, 9.884], [8.384, 10.275, 9.888], [5.766, 2.693, 9.538], [5.98, 1.523, 8.453], [9.629, 6.984, 10.594], [2.592, 7.889, 11.028], [8.843, 4.312, 10.4], [8.342, 7.774, 12.826], [1.67, 0.915, 8.676], [10.326, 1.927, 6.189], [8.086, 10.448, 8.306], [2.168, 4.584, 10.122], [0.405, 7.778, 12.799], [6.482, 6.287, 17.543], [1.358, 0.76, 19.63], [1.282, 4.475, 23.269], [5.204, 10.269, 17.801], [8.287, 5.92, 21.739], [3.95, 4.04, 12.895], [8.122, 1.115, 19.656], [9.864, 7.866, 19.164], [6.012, 2.978, 15.209], [4.416, 9.214, 16.171], [6.53, 2.084, 21.263], [9.958, 0.996, 18.907], [1.275, 2.032, 23.206], [3.41, 0.739, 17.417], [3.031, 3.328, 22.845], [1.311, 6.306, 19.593], [6.532, 3.334, 22.85], [2.526, 3.663, 15.473], [4.785, 9.726, 23.266], [3.118, 7.319, 19.187], [10.029, 7.327, 21.248], [5.396, 7.402, 16.186], [8.361, 0.517, 15.511], [6.761, 8.929, 17.477], [8.488, 9.084, 16.34], [0.874, 3.068, 16.432], [6.535, 10.054, 21.452], [8.288, 9.732, 23.263], [6.596, 7.573, 19.217], [3.035, 4.798, 21.454], [4.728, 8.626, 18.963], [3.069, 1.957, 19.076], [10.032, 10.054, 21.442], [6.505, 1.275, 17.4], [3.03, 2.077, 21.258], [9.698, 2.215, 17.467], [4.785, 0.669, 21.743], [10.035, 8.581, 22.832], [1.283, 0.666, 21.731], [10.024, 2.081, 21.252], [8.153, 4.565, 15.725], [7.157, 7.881, 15.208], [0.088, 4.938, 17.001], [8.283, 2.039, 23.215], [4.785, 5.917, 21.742], [5.14, 6.35, 14.638], [3.036, 8.58, 22.836], [6.545, 7.332, 21.257], [3.038, 7.326, 21.253], [3.037, 10.05, 21.445], [4.779, 4.478, 23.274], [7.515, 3.61, 18.054], [9.689, 9.764, 17.953], [1.284, 7.284, 23.201], [4.914, 0.763, 19.601], [8.39, 5.361, 17.472], [7.722, 2.566, 16.114], [8.295, 7.288, 23.214], [6.534, 4.805, 21.46], [5.706, 8.612, 12.67], [8.283, 0.673, 21.737], [1.284, 5.912, 21.735], [6.573, 7.017, 13.352], [4.778, 2.035, 23.219], [8.392, 6.159, 19.484], [4.79, 7.285, 23.212], [8.284, 4.483, 23.27], [10.034, 4.799, 21.449], [4.791, 6.194, 19.667], [6.54, 8.582, 22.842], [10.03, 3.328, 22.841], [1.286, 9.726, 23.256], [4.174, 3.036, 14.551], [2.912, -0.016, 15.549], [8.186, 8.667, 19.709], [6.464, 2.296, 19.184], [4.696, 3.231, 18.938], [9.476, 4.486, 14.386], [4.791, 4.959, 18.232], [0.868, 6.816, 15.118], [9.261, 7.303, 17.252], [10.077, 0.808, 14.44], [1.458, 8.185, 18.007], [9.754, 2.724, 14.972], [3.961, 1.104, 14.382], [0.855, 3.326, 12.191], [7.006, 5.4, 12.2], [4.821, 0.141, 11.302], [3.404, 6.385, 17.306], [1.177, 1.032, 15.67], [1.376, 6.462, 16.971], [2.328, 4.658, 12.041], [10.074, 9.204, 14.868]]}, "run_times": ["melt and quench of 2 cells with the learned potential PET-MAD, 64 runs (165 atoms): 2,043 to 7,352 s each on 4 vCPUs (AMD EPYC, Intel Xeon).", "r²SCAN relaxation, 126 runs (165 atoms): 115 to 735 s each on 16 vCPUs (AMD EPYC, Intel Xeon).", "HSE06 single point, 3 runs (165 atoms): 440 to 572 s each on 16 vCPUs (AMD EPYC)."]}